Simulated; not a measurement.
{"formula": "BaZnAsF", "space_group": "P4/nmm", "property": "Raman spectrum", "method": {"name": "harmonic modes at Γ, from force constants, Born charges and Raman tensors by perturbation theory in r²SCAN, with Placzek's formula for a powder's areas at 532 nm and 300 K, off resonance", "program": "The DFT code, with our own scripts for the modes, their symmetries and their areas", "known_error": "In our tests on 40 insulators, half of 110 measured Raman lines were met within 1.4%, and nine in ten within 7%."}, "notes": ["Strongest means of largest area. Widths aren't calculated, and a narrow line may stand taller.", "Only a few kinds of bond are examined in naming a mode's motion, so it may also stretch others."], "caution": "Some of these results are doubtful; see the notes after them.", "structure": {"origin_choice": 2, "cell": {"a": 4.234, "c": 9.566}, "sites": [["Ba", "2c", 0.25, 0.25, 0.3366], ["Zn", "2a", 0.75, 0.25, 0], ["As", "2c", 0.25, 0.25, 0.8455], ["F", "2b", 0.75, 0.25, 0.5]], "relaxed_in": "r²SCAN", "starting_structure": "a calculated one from the Materials Project"}, "values": {"lines_allowed_by_symmetry": 8, "strongest_line_cm-1": null, "strongest_line_percent_of_area": null, "strongest_line_efficiency_1e-9_per_cm_per_sr": null, "total_efficiency_1e-9_per_cm_per_sr": null, "lines": [{"frequency_cm-1": 71, "symmetry": "Eg", "area_percent_of_strongest": null, "kinetic_energy_and_motion": "Ba 42%, As 40%, Zn 18%"}, {"frequency_cm-1": 94, "symmetry": "Eg", "area_percent_of_strongest": null, "kinetic_energy_and_motion": "Ba 55%, Zn 24%, As 20%"}, {"frequency_cm-1": 128, "symmetry": "B1g", "area_percent_of_strongest": null, "kinetic_energy_and_motion": "Zn 100%; stretches Zn–As"}, {"frequency_cm-1": 136, "symmetry": "A1g", "area_percent_of_strongest": null, "kinetic_energy_and_motion": "Ba 92%"}, {"frequency_cm-1": 167, "symmetry": "Eg", "area_percent_of_strongest": null, "kinetic_energy_and_motion": "Zn 58%, As 40%; stretches Zn–As"}, {"frequency_cm-1": 182, "symmetry": "A1g", "area_percent_of_strongest": null, "kinetic_energy_and_motion": "As 92%; stretches Zn–As"}, {"frequency_cm-1": 206, "symmetry": "B1g", "area_percent_of_strongest": null, "kinetic_energy_and_motion": "F 100%; stretches Ba–F"}, {"frequency_cm-1": 261, "symmetry": "Eg", "area_percent_of_strongest": null, "kinetic_energy_and_motion": "F 98%; stretches Ba–F"}], "optical_modes_by_where_symmetry_allows_them": {"Raman": "2A1g + 2B1g + 4Eg", "infrared": "3A2u + 3Eu"}, "mean_electronic_permittivity": 6.95}, "ground_state": {"method": "r²SCAN", "program": "dft", "energy_above_hull_meV_per_atom": 0, "magnetic_order": "none"}, "notes_on_the_results": {"notes": ["In r²SCAN the least direct gap is only 0.59 eV, under our limit of 0.7 eV, below which a response of third order depends strongly on the gap, and may not be converged. So the lines' areas are unsettled, and nothing that rests on them counts as a value.", "By the unsettled areas, the line of largest area, at 206 cm⁻¹ and of symmetry B1g, has an efficiency of 462 × 10⁻⁹ per cm and steradian, and 31% of the area of all the lines. Together, they have 1491 × 10⁻⁹ per cm and steradian.", "The line at 128 cm⁻¹ is 69% as strong as the strongest, so the calculation's error could make them change places.", "In the vibration at 206 cm⁻¹, with the largest move of an atom taken as 0.1 Å, the first-order changes of length include −0.06 to +0.06 Å for Ba–F (2.63 Å long).", "With a least direct gap of only 0.59 eV in r²SCAN, the Raman strengths are rough, and in our test a gap of 1.2 eV gave ZnO the wrong strongest line. They grow fast as a gap narrows, so any error in the gap shows in them, and a laser of 2.33 eV that is near the real gap, or above it, gives other strengths, by resonance.", "A separate calculation of its harmonic spectrum, by frozen waves, found no imaginary mode at its own wavevectors.", "The remaining notes are on the crystal's structure and ground state.", "At its size, the gap in r²SCAN is typically 20 to 40% too narrow, by our tests, and can be under half the real one."]}, "run_times": {"this_property": ["r²SCAN DFPT Γ-point phonons, permittivity and Born charges with their ground state (8 atoms, 256 k-points, further k-points of its own for the field's response): 78 s on 16 vCPUs (AMD EPYC).", "r²SCAN DFPT Raman tensors and χ⁽²⁾ with their ground state (8 atoms, 108 k-points, 1,372-point k-mesh for the density and further k-points of its own for the field's response): 4.8 min on 16 vCPUs (AMD EPYC).", "Together these used 97 vCPU-minutes."]}}